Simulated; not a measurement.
{"formula": "AgAlSe2", "space_group": "I-42d", "property": "relaxed structure and ground state", "method": {"name": "r²SCANh", "program": "dft", "in_general": "The crystal is relaxed with density functional theory in a plane-wave PAW code, using r²SCANh, a hybrid of r²SCAN with a tenth of exact exchange, with spin. DFT starts from a learned potential's guess (PET-MAD or PET-OMat) where that lies near the starting structure, and from the starting structure too where the guess goes far. A few collinear magnetic orders are tried wherever a moment survives, and the relaxation keeps the starting symmetry unless such an order lowers it. All this is at 0 K, for perfectly ordered crystals, without zero-point energy, spin–orbit coupling, a Hubbard U or long-range dispersion forces. Here r²SCAN relaxes each crystal first and searches its magnetic orders. r²SCANh then relaxes it again on a coarser k-mesh, and its energy is corrected to the usual mesh by the change that r²SCAN shows between the two. That leaves an error of about 2 meV per atom in an insulator, and up to 20 in a metal. Where both functionals give a crystal no moments and a gap of over 0.15 eV, and r²SCAN shows that the coarser mesh displaces its structure, that is corrected in the same way."}, "structure": {"cell": {"a": 6, "c": 10.924}, "sites": [["Ag", "4a", 0, 0, 0], ["Al", "4b", 0, 0, 0.5], ["Se", "8d", 0.2887, 0.25, 0.125]], "relaxed_in": "r²SCANh", "starting_structure": "a measured one from the Crystallography Open Database", "before_relaxation": {"space_group": "I-42d", "cell": {"a": 5.956, "c": 10.75}, "sites": [["Ag", "4a", 0, 0, 0], ["Al", "4b", 0, 0, 0.5], ["Se", "8d", 0.27, 0.25, 0.125]]}}, "values": {"volume_Å3_per_atom": 24.57, "density_g_per_cm3": 4.95, "formation_energy_eV_per_atom": -0.791, "band_gap_eV": 2.41, "least_direct_gap_eV": 2.41, "magnetic_order": "none"}, "measured": ["Measured at an unlisted temperature: a = 5.956 Å and c = 10.750 Å (Hahn et al., Zeitschrift für anorganische und allgemeine Chemie, 1953; COD 1509160). The relaxed volume is 3.1% larger. In the measured cell, the relaxed fractional coordinates put every atom within 0.12 Å of its measured place."], "notes_on_the_results": {"notes": ["Relaxed AgAlSe₂: space group I-42d, 8 atoms in the primitive cell, 24.57 Å³ per atom, 4.95 g/cm³", "Neighbours: Ag has 4 Se at 2.67 Å [AgSe₄ tetrahedron, angles 105 to 118°]. Al has 4 Se at 2.39 Å [AlSe₄ tetrahedron]. Se has 2 Al at 2.39 Å (116° apart) and 2 Ag at 2.67 Å.", "Formation energy: −0.791 eV per atom, from fcc Ag (space group Fm-3m), fcc Al (space group Fm-3m) and trigonal Se (space group P3_121).", "Magnetism: no moments.", "r²SCAN had relaxed the crystal to 24.61 Å³ per atom.", "Band gap (r²SCANh): 2.41 eV, direct, at Γ. On this structure r²SCAN's gap is 1.81 eV, and direct."]}, "run_times": {"this_calculation": ["r²SCAN single point, 4 runs (8 atoms): from 5 s (32 k-points) to 9 s (200 k-points) on 4 vCPUs (AMD EPYC), summing to 29 s.", "r²SCAN relaxation (8 atoms, 75 k-points, 3 steps): 5 s on 4 vCPUs (AMD EPYC).", "r²SCANh relaxation (8 atoms, 32 k-points, 3 steps): 19 s on 16 vCPUs (AMD EPYC).", "r²SCAN single point with band energies, 2 runs (8 atoms, 75 k-points): 6 s (bands at 3 k-points) and 10 s (bands at 49 k-points) on 4 vCPUs (AMD EPYC).", "r²SCANh single point with band energies (8 atoms, 75 k-points, bands at 2 k-points): 25 s on 16 vCPUs (AMD EPYC).", "Together these used 15 vCPU-minutes."]}}